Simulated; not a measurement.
{"material": "RhBe", "space_group": "Pm-3m (221)", "method": "Plane-wave PAW DFT in our DFT code, on a perfect, fully ordered crystal, which may really be disordered, or stable only at another pressure or temperature. The main method, r²SCAN, relaxed it at 0 K within its space group, and searched its primitive cell for a lower electronic or magnetic state. Its Fermi surface is in r²SCAN, PBEsol, LAK (the meta-GGA of Lebeda, Aschebrock and Kümmel), HSE06 and r²SCAN with spin–orbit coupling, all from that structure and any moments, with no further search. Spin–orbit coupling is left out unless it's named. The interpolated bands were cut into sheets at a row of energies, for a thermal mean at 295 K, and Chambers's formula was summed over the electrons' semiclassical orbits on them, without magnetic breakdown. Except in any section on phonons, the scattering isn't calculated. Every state is assumed to have either the same mean free path λ or the same relaxation time, whose size then cancels from the weak-field Hall coefficient.", "definitions": "The Hall tensor R is that of E = (R B) × J, and is negative for electrons. Its mean is a third of its trace. The Hall density is 1/|eR|, from that mean, and counts the carriers only for a single round pocket. ρλ is the resistivity times an equal path, and its mean is that of the mean conductivity. The Hall mobility is the size of the mean R over the mean resistivity, so in an anisotropic metal it mixes directions. It's left out where the anisotropy is extreme, or puts it above the mobility for every choice of axes. The ballistic conductance is per area of the named plane. x lies along a, y in the plane of a and b, and z at right angles to both.", "tests": "Our tests, as shares of a Hall tensor's largest component (or of 0.5e-10 m³/C, if that is more), for assumed scattering: in the main method, finer meshes and sheets moved about 4,000 metals' tensors at 0 K by a median 0.3%, about one in 100 by over 10%, and the worst by 56%. Our own sum over the triangles stands in for the orbits where the usual sheets failed, where ρλ differs over tenfold between directions, or where the tensors at 0 and 295 K lie very far apart. In PBEsol, VASP with BoltzTraP2 repeated 131 cells of up to 8 atoms within a median 2.5% for equal paths and 5% for equal times, though a tenth were over about 20% off, and the worst 73%. The finer settings moved the mean transverse magnetoresistance at 100 T nm by a median 0.3% of itself and up to 20%, where it's over 0.001%. HSE06's k-mesh is twice as coarse as the others', and neither it nor the phonons' meshes were tested.", "lab_check": "Our Hall coefficients missed their lab check, which was fixed beforehand for equal paths. In 15 nonmagnetic compounds at room temperature, two of them silicides and none an aluminide, the main method's differed from the measured ones by a median 59%, with one sign wrong, and 5 of 14 elements' signs were wrong too. For equal times the compounds' differed by 57%, with no sign wrong. With the phonons' own scattering they differed by 39%, with no sign wrong, in the 14 that gave a value. Most of the measurements are of films or were read off figures, and three doubtful ones were left out. Other studies of three of our worst misses, which we looked for only afterwards, differ from those used by up to tenfold and lie nearer to ours, so these figures may overstate our errors up to twofold.", "series": ["Crystals in Pm-3m with 1 Be and 1 X in the primitive cell: Hall coefficients", "Crystals in Pm-3m with 1 Rh and 1 X in the primitive cell: Hall coefficients"], "doubts": ["Some of these results are doubtful; see the notes after them."], "with_the_phonons'_scattering": {"method": "The linearised Boltzmann equation was solved at 295 K, at each functional's own 0 K lattice and without spin–orbit coupling, with harmonic phonons and their couplings from density-functional perturbation theory. It leaves out thermal expansion, anharmonicity, defects and all other scattering. The mean free path is ρλ over the resistivity, averaged over three axes.", "by_method": {"r²SCAN": {"Hall_coefficient_1e-10_m3_C": 1.29, "resistivity_uohm_cm": 6.0, "mean_free_path_nm": 9.13, "Hall_mobility_cm2_V_s": 22.0, "cell_lengths_A": [2.765, 2.765, 2.765]}, "PBEsol": {"Hall_coefficient_1e-10_m3_C": 1.26, "resistivity_uohm_cm": 5.95, "mean_free_path_nm": 8.78, "Hall_mobility_cm2_V_s": 21.0, "cell_lengths_A": [2.753, 2.753, 2.753]}, "RPBE": {"Hall_coefficient_1e-10_m3_C": 1.33, "resistivity_uohm_cm": 6.63, "mean_free_path_nm": 8.31, "Hall_mobility_cm2_V_s": 20.0, "cell_lengths_A": [2.798, 2.798, 2.798]}}, "the_resistivity's_lab_check": "This method missed its lab check. At room temperature the main method differed from the measured phonon-limited resistivities of 10 compounds by a factor of 1.6 on average (7 too low). Studies of one compound can differ by 70%. It differed from 16 less certain values, most of which include defects' resistance, by a factor of 1.9 on average (15 too low)."}, "Hall_coefficient_at_295_K_for_assumed_scattering_1e-10_m3_C": {"r²SCAN": {"equal_mean_free_paths": 1.41, "equal_relaxation_times": 1.11}, "PBEsol": {"equal_mean_free_paths": 1.39, "equal_relaxation_times": 1.1}, "LAK": {"equal_mean_free_paths": 1.42, "equal_relaxation_times": 1.13}, "HSE06": {"equal_mean_free_paths": 1.23, "equal_relaxation_times": 1.07}, "r²SCAN with spin–orbit coupling": {"equal_mean_free_paths": 1.4, "equal_relaxation_times": 1.13}}, "its_mean_for_equal_paths": {"sign": "All 5 methods with a value have it positive, though they share that assumption.", "range_across_methods_1e-10_m3_C": 0.19, "as_percent_of_their_mean_size": 14.0}, "from_that_mean": {"r²SCAN": {"sign": "as of holes", "Hall_density_1e22_per_cm3": 4.43, "Hall_density_per_atom": 0.468, "Hall_mobility_for_each_nm_of_path_cm2_V_s": 2.57}, "PBEsol": {"sign": "as of holes", "Hall_density_1e22_per_cm3": 4.5, "Hall_density_per_atom": 0.476, "Hall_mobility_for_each_nm_of_path_cm2_V_s": 2.63}, "LAK": {"sign": "as of holes", "Hall_density_1e22_per_cm3": 4.39, "Hall_density_per_atom": 0.464, "Hall_mobility_for_each_nm_of_path_cm2_V_s": 2.52}, "HSE06": {"sign": "as of holes", "Hall_density_1e22_per_cm3": 5.07, "Hall_density_per_atom": 0.536, "Hall_mobility_for_each_nm_of_path_cm2_V_s": 1.98}, "r²SCAN with spin–orbit coupling": {"sign": "as of holes", "Hall_density_1e22_per_cm3": 4.45, "Hall_density_per_atom": 0.47, "Hall_mobility_for_each_nm_of_path_cm2_V_s": 2.58}}, "by_band_in_r²SCAN_for_equal_paths": {"about": "The bands near the Fermi level, upwards in energy, but for those with next to no part. Two that a screw axis sticks together on a face of the zone count as one.", "bands": [{"percent_of_the_conductivity": 8.2, "part_of_the_mean_Hall_coefficient_1e-10_m3_C": 0.169}, {"percent_of_the_conductivity": 29.4, "part_of_the_mean_Hall_coefficient_1e-10_m3_C": 0.376}, {"percent_of_the_conductivity": 62.4, "part_of_the_mean_Hall_coefficient_1e-10_m3_C": 0.863}]}, "magnetoresistance": {"about": "The rise of the resistivity in a field, in % and to no finer than 0.001, for equal paths. It depends only on the field times the path. A mean is over fields and currents along x, y and z. These values have no lab check.", "transverse_mean": {"r²SCAN": {"100 T nm": 0.22, "1000 T nm": 10.0}, "PBEsol": {"100 T nm": 0.24, "1000 T nm": 11.0}, "LAK": {"100 T nm": 0.21, "1000 T nm": 9.7}, "HSE06": {"100 T nm": 0.17, "1000 T nm": 8.0}, "r²SCAN with spin–orbit coupling": {"100 T nm": 0.21, "1000 T nm": 11.0}}, "longitudinal_mean": {"r²SCAN": {"100 T nm": 0.052, "1000 T nm": 1.7}, "PBEsol": {"100 T nm": 0.055, "1000 T nm": 1.7}, "LAK": {"100 T nm": 0.05, "1000 T nm": 1.7}, "HSE06": {"100 T nm": 0.058, "1000 T nm": 1.9}, "r²SCAN with spin–orbit coupling": {"100 T nm": 0.036, "1000 T nm": 1.5}}}, "Fermi_surface": {"r²SCAN": {"rho_lambda_1e-16_ohm_m2": 5.48, "mean_speed_1e5_m_s": 8.67, "ballistic_conductance_1e15_S_m2": {"(001)": 1.35, "(110)": 1.37, "(111)": 1.39}}, "PBEsol": {"rho_lambda_1e-16_ohm_m2": 5.28, "mean_speed_1e5_m_s": 8.02, "ballistic_conductance_1e15_S_m2": {"(001)": 1.4, "(110)": 1.43, "(111)": 1.44}}, "LAK": {"rho_lambda_1e-16_ohm_m2": 5.64, "mean_speed_1e5_m_s": 8.89, "ballistic_conductance_1e15_S_m2": {"(001)": 1.31, "(110)": 1.33, "(111)": 1.35}}, "HSE06": {"rho_lambda_1e-16_ohm_m2": 6.23, "mean_speed_1e5_m_s": 11.3, "ballistic_conductance_1e15_S_m2": {"(001)": 1.19, "(110)": 1.2, "(111)": 1.21}}, "r²SCAN with spin–orbit coupling": {"rho_lambda_1e-16_ohm_m2": 5.43, "mean_speed_1e5_m_s": 8.47, "ballistic_conductance_1e15_S_m2": {"(001)": 1.37, "(110)": 1.38, "(111)": 1.4}}}, "at_0_K": {"Hall_coefficient_1e-10_m3_C": {"r²SCAN": {"equal_mean_free_paths": 1.41, "equal_relaxation_times": 1.11}}, "largest_change_of_a_component_with_finer_meshes_and_sheets_in_r²SCAN": {"equal_mean_free_paths": {"1e-10_m3_C": 0.001, "percent_of_the_largest_component": 0.1}, "equal_relaxation_times": {"1e-10_m3_C": 0.001, "percent_of_the_largest_component": 0.1}}}, "copper_calculated_likewise": {"Hall_coefficient_at_295_K_1e-10_m3_C": {"with_the_phonons'_scattering": {"r²SCAN": -0.399, "PBEsol": -0.389, "RPBE": -0.477}, "equal_mean_free_paths": {"r²SCAN": -0.357, "PBEsol": -0.358, "LAK": -0.35, "HSE06": -0.375}, "equal_relaxation_times": {"r²SCAN": -0.452, "PBEsol": -0.453, "LAK": -0.444, "HSE06": -0.472}}, "transverse_magnetoresistance_at_100_T_nm_percent": {"r²SCAN": 0.027, "PBEsol": 0.027, "LAK": 0.027, "HSE06": 0.028}}, "structure_in_r²SCAN": {"conventional_cell": {"lengths_A": [2.7649, 2.7649, 2.7649], "angles_deg": [90.0, 90.0, 90.0]}, "primitive_vectors_A": [[2.7649, 0.0, 0.0], [0.0, 2.7649, 0.0], [0.0, 0.0, 2.7649]], "fractional_sites": [["Rh", 0.0, 0.0, 0.0], ["Be", 0.5, 0.5, 0.5]]}, "notes_on_the_results": {"doubts": ["In HSE06 the program warned of a possible lower state, with a gap or unpaired spins, though true metals can get that warning too. None was searched for."]}, "run_times": ["r²SCAN relaxation of the crystal, with a search for lower electronic states, in our DFT code (2 atoms): 21 s on 32 vCPUs (AMD EPYC 9755).", "r²SCAN Fermi sheets at 295 K, with their orbits in a magnetic field, in our DFT code (2 atoms): 24 s on 16 vCPUs (AMD EPYC 9R45).", "r²SCAN Fermi sheets at 0 K, with their orbits in a magnetic field, in our DFT code, 2 runs (2 atoms): 8 to 11 s each on 16 vCPUs (AMD EPYC 9R45, Intel Xeon).", "PBEsol Fermi sheets at 295 K, with their orbits in a magnetic field, in our DFT code (2 atoms): 63 s on 16 vCPUs (AMD EPYC 9755).", "LAK Fermi sheets at 295 K, with their orbits in a magnetic field, in our DFT code (2 atoms): 23 s on 16 vCPUs (AMD EPYC).", "HSE06 Fermi sheets at 295 K, with their orbits in a magnetic field, in our DFT code (2 atoms): 54 s on 16 vCPUs (AMD EPYC 9755).", "r²SCAN with spin–orbit coupling Fermi sheets at 295 K, with their orbits in a magnetic field, in our DFT code (2 atoms): 83 s on 16 vCPUs (Intel Xeon).", "r²SCAN phonons and their Hall coefficient, in our DFT code (2 atoms): 145 s on 32 vCPUs (Intel Xeon).", "PBEsol relaxation of the crystal, with a search for lower electronic states, in our DFT code (2 atoms): 12 s on 32 vCPUs (AMD EPYC).", "PBEsol phonons and their Hall coefficient, in our DFT code (2 atoms): 65 s on 32 vCPUs (Intel Xeon).", "RPBE relaxation of the crystal, with a search for lower electronic states, in our DFT code (2 atoms): 20 s on 32 vCPUs (AMD EPYC 9755).", "RPBE phonons and their Hall coefficient, in our DFT code (2 atoms): 66 s on 32 vCPUs (Intel Xeon)."]}